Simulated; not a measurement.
{"formula": "AlSb", "space_group": "F-43m", "property": "relaxed structure and ground state", "method": {"name": "r²SCAN0", "program": "dft", "in_general": "The crystal is relaxed with density functional theory in a plane-wave PAW code, using r²SCAN0, a hybrid of r²SCAN with a quarter of exact exchange, with spin. DFT starts from a learned potential's guess (PET-MAD or PET-OMat) where that lies near the starting structure, and from the starting structure too where the guess goes far. A few collinear magnetic orders are tried wherever a moment survives, and the relaxation keeps the starting symmetry unless such an order lowers it. All this is at 0 K, for perfectly ordered crystals, without zero-point energy, spin–orbit coupling, a Hubbard U or long-range dispersion forces. Here r²SCAN relaxes each crystal first and searches its magnetic orders. r²SCAN0 then relaxes it again on a coarser k-mesh, and its energy is corrected to the usual mesh by the change that r²SCAN shows between the two. In HSE06, where we tested it, that leaves an error of about 2 meV per atom in an insulator, and up to 20 in a metal. Where both functionals give a crystal no moments and a gap of over 0.15 eV, and r²SCAN shows that the coarser mesh displaces its structure, that is corrected in the same way."}, "structure": {"cell": {"a": 6.146}, "sites": [["Al", "4a", 0, 0, 0], ["Sb", "4c", 0.25, 0.25, 0.25]], "relaxed_in": "r²SCAN0", "starting_structure": "a measured one from the Crystallography Open Database", "before_relaxation": {"space_group": "F-43m", "cell": {"a": 6.126}, "sites": [["Al", "4a", 0, 0, 0], ["Sb", "4c", 0.25, 0.25, 0.25]]}}, "values": {"volume_Å3_per_atom": 29.02, "density_g_per_cm3": 4.26, "formation_energy_eV_per_atom": -0.364, "band_gap_eV": 2.53, "least_direct_gap_eV": 3.29, "magnetic_order": "none"}, "measured": ["Measured at an unlisted temperature: a = 6.135 Å (Wyckoff, Crystal Structures, volume 1, 1963; COD 9008832). The relaxed volume is 0.5% larger.", "The calculation began from the structure of COD 1010152 (Owen and Preston, Proceedings of the Physical Society of London, 1923, doi:10.1088/1478-7814/36/1/339)."], "notes_on_the_results": {"notes": ["Relaxed AlSb: space group F-43m, 2 atoms in the primitive cell, 29.02 Å³ per atom, 4.26 g/cm³", "Neighbours: Al has 4 Sb at 2.66 Å [tetrahedron]. Sb has 4 Al at 2.66 Å [tetrahedron].", "Formation energy: −0.364 eV per atom, from fcc Al (space group Fm-3m) and rhombohedral Sb (space group R-3m).", "Magnetism: no moments.", "r²SCAN had relaxed the crystal to 29.47 Å³ per atom.", "Band gap (r²SCAN0): 2.53 eV, indirect, from Γ to a point near k = (0.89, 0, 0). The least direct gap is 3.29 eV, at Γ. On this structure r²SCAN's gap is 1.48 eV, and its least direct gap is 2.16 eV. Here k is in the reciprocal axes of the conventional cell."]}, "run_times": {"this_calculation": ["r²SCAN single point, 4 runs (2 atoms): from 1 s (9×9×9 k-mesh) to 3 s (6×6×6 k-mesh, spin-polarised) on 4 vCPUs (Intel Xeon), summing to 7 s.", "r²SCAN relaxation (2 atoms, 6×6×6 k-mesh, 4 steps): 4 s on 4 vCPUs (Intel Xeon).", "r²SCAN0 relaxation (2 atoms, 5×5×5 k-mesh, 4 steps): 12 s on 16 vCPUs (Intel Xeon).", "r²SCAN single point with band energies, 2 runs (2 atoms, 6×6×6 k-mesh): 2 s (bands at 46 k-points) and 2 s (bands at 19 k-points) on 4 vCPUs (Intel Xeon).", "r²SCAN0 single point with band energies (2 atoms, 6×6×6 k-mesh, bands at 3 k-points): 6 s on 16 vCPUs (Intel Xeon).", "Together these used 5.8 vCPU-minutes."]}}